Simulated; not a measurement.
{"formula": "Ga3AlP4", "space_group": "P-43m", "property": "point defect", "of": {"defect": "interstitial Ga"}, "method": {"name": "HSE06 supercell at one k-point, with the atoms relaxed from where r²SCAN left them after a search in PBEsol, and corrected for its size, with r²SCAN's changes of energy in a larger supercell of 96 atoms", "program": "VASP 6.6.1, with our DFT code for the band gap and the permittivities, and pydefect 0.10.1 for the correction", "known_error": "This sort of defect wasn't checked systematically, but donors' levels deeper than 0.1 eV were 0.3 eV from measured ones on average, and anion vacancies' 0.5 eV; those tests had no larger supercell and no relaxation in the hybrid."}, "notes": ["Each charge's spin was chosen in PBEsol, at a k-point that splits degenerate levels, so a higher one may be the true one. Only its likeliest places were calculated, so a lower one may have been missed. Only the nearest neighbours are listed, so longer bonds may be left out.", "The remaining notes are on the crystal's structure and ground state.", "The gap in r²SCAN is typically 20 to 30% too narrow, by our tests."], "caution": "Some of these results are doubtful; see the notes after them.", "structure": {"cell": {"a": 5.46}, "sites": [["Ga", "3c", 0, 0.5, 0.5], ["Al", "1a", 0, 0, 0], ["P", "4e", 0.25, 0.25, 0.25]], "relaxed_in": "r²SCAN", "starting_structure": "an ordered model of a disordered alloy, made by putting other elements into a structure from the Materials Project or the Crystallography Open Database and relaxing it with the learned potential PET-OMat"}, "values": {"host_band_gap_eV": 2.29, "stable_charges": null, "transition_levels": [{"charges": "+3/+1", "above_valence_band_eV": 0.79, "below_conduction_band_eV": 1.5}, {"charges": "+1/0", "above_valence_band_eV": null, "below_conduction_band_eV": null}]}, "ground_state": {"method": "r²SCAN", "program": "our DFT code", "energy_above_hull_meV_per_atom": 3, "magnetic_order": "none"}, "notes_on_the_results": {"notes": ["Charges from +3 to +1 were calculated, in a supercell of 48 atoms whose images lie 9.5 Å apart. There, at one mean-value k-point, away from Γ, VASP relaxed 19 defect structures with PBEsol, and then, with r²SCAN, the best at each charge that the defect held. A relaxation stops, often at its first step in the second functional, once it is predicted to gain under 4 meV more in the first or 8 meV in the second, and that gain is counted. One that runs out of steps may have up to 50 meV left. The size correction (after Kumagai and Oba) uses a static permittivity of 10.9.", "VASP then relaxed the perfect cell and four of the defect's structures in HSE06, on the same lattice. The perfect cell's atoms hardly moved. The valence-band top is the perfect cell's highest level, moved by r²SCAN's step from its k-point to the true top, and the gap of 2.3 eV is HSE06's by our DFT code.", "The study in r²SCAN has these doubts. No charge more negative than +1 was calculated. The defect may rearrange again to take more carriers, so which of those are stable isn't known. The hybrid started only from its structures, so a level beside a charge of 0 isn't settled here either.", "With r²SCAN, VASP also relaxed the states that are stable or nearly so in a larger supercell, of 96 atoms whose images lie 13.4 Å apart, and corrected them likewise. That changed their energies by −0.08 eV at +3, −0.01 eV at +2 and −0.06 eV at +1. HSE06 wasn't run in that cell, and its energies at those charges are given the same changes.", "As the Fermi level rises through the gap, the defect's charge seems to go from +3 to +1, then 0. (+3/+1) lies 0.79 eV above the valence-band top and 1.50 eV below the conduction-band bottom. It takes more than one electron at once (negative U), and there the charge +2 lies 0.14 eV higher. (+1/0) is shallow: no supercell had that charge, and a hydrogen-like model with a calculated band mass of 0.34 free-electron masses binds it by roughly 0.039 eV. No negative state was found to be stable in the gap.", "Counting from the valence-band top, the study from r²SCAN's energies, in the same gap, has (+3/+1) at 0.74 eV; (+1/0) shallow, about 0.039 eV from the conduction-band bottom by a hydrogen-like model. Not all of that study's levels are settled.", "At a charge of +3, it has 4 P at 2.32 to 2.46 Å, and one Al atom has moved 2.7 Å away from it. At a charge of +1, it has 1 Al at 2.57 Å, 3 Ga at 2.59 Å and 6 P at 2.67 to 2.83 Å.", "The defect's own relaxation in HSE06 gained 0.00 eV at +3, 0.00 eV at +2 and 0.01 eV at +1.", "The following capture's numbers are only for information, and aren't settled, since one of its two states isn't counted as stable. At a charge of +3 the defect can capture an electron from the conduction-band bottom, which frees 1.36 eV. Its luminescence isn't settled, since the defect has no clear centre, which the size correction needs for a change of charge with the atoms held, so these numbers are only for information. The atoms then move, and give 0.14 eV to phonons, so the emission peaks at 1.21 eV. Of that relaxation, 0.09 eV is the correction for the cell's size, mostly for the ions' polarisation beyond it. The motion and its forces are only those within the cell. They relax too little within the cell for the phonons' energy to be told from noise, but by a classical estimate the band is 0.20 eV wide at half its height at 300 K. As it came, that energy is 38 meV, for a Huang–Rhys factor of 3.8, which is only for information. The two states' parabolas cross 2.6 eV up, which is the classical barrier to capture without light. Any error in HSE06's gap passes into these energies. This capture is at the level (+3/+2), 0.94 eV above the valence-band top and 1.36 eV below the conduction-band bottom. That isn't among the levels above, since the state at a charge of +2 misses being stable by 0.14 eV where it comes nearest. In that state, with one unpaired electron, it has 4 P at 2.32 to 2.46 Å, and one Al atom has moved 2.7 Å away from it. With so little relaxation the barrier can't be told from noise either. In our one test, HSE06 put the emission of C in GaN 0.6 eV too low.", "Where this defect's charge is +3 or +2, an atom has left its site, or a carrier lies some way off, so the defect has no clear centre. The size correction's point charge is then put at whichever of several places, among the defect's parts, makes the correction largest. One point charge describes so extended a defect only roughly, so those energies and their levels are less sure.", "No run was made at a charge of 0, so a deeper state there isn't ruled out. No run was made at a negative charge, since the search stops where PBEsol shows no level of the defect's own for more electrons, so such a state isn't ruled out. At charges of +3 and +1, five of the structures began with this Ga exchanged with a nearby Al. Low-lying results were relaxed at neighbouring charges too. The promising ones were relaxed with r²SCAN too, and were to count only where they lay over 0.05 eV below the best other structure. In VASP's runs with r²SCAN, in the first supercell, those led to a lower structure than the rest of the search did, by 0.58 eV at +3 and 0.05 eV at +2. At +2 the hybrid was run both on the best of those structures and on the best other one, and took the lower by its own energies. At +3 and +2 this Ga has taken the place of one Al, and lies 0.15 Å from that site. So the defect is there really Ga on Al's site, with an interstitial Al 2.87 Å away. At +3 that Al has 4 P at 2.36 Å and 4 Ga at 2.87 Å. No barrier between the forms was calculated, so a higher one may persist, with other levels. Not every stable charge has that form, and a level between two forms holds only in equilibrium, since the atoms have to change places. At +2 a structure with this Ga on Al's site and one with it as an ordinary interstitial are about equally low, so which of them the defect takes is uncertain. The distortions that might trap a carrier at +3 were sought only on the Ga and the atoms nearest it, which needn't include the displaced Al. Once this Ga has the site of one Al, and that atom lies about 4.2 Å away or more, the two are taken as separate defects, and aren't counted here. Those may together cost less."]}, "run_times": {"this_property": ["Our DFT code, r²SCAN single point (8 atoms, 54 k-points): 4 s on 4 vCPUs (AMD EPYC).", "Our DFT code, HSE06 single point with band energies (8 atoms, 54 k-points, bands at 2 k-points): 17 s on 16 vCPUs (AMD EPYC).", "Our DFT code, r²SCAN single point with band energies (8 atoms, 108 k-points, bands at 4 k-points): 5 s on 4 vCPUs (AMD EPYC).", "Our DFT code, r²SCAN DFPT Γ-point phonons, permittivity and Born charges with their ground state (8 atoms, 5×5×5 k-mesh, 5×5×5 k-mesh for the density and further k-points of its own for the field's response): 19 s on 16 vCPUs (AMD EPYC).", "pydefect, finite-size charge corrections, 33 runs: 1 to 5 s each on 4 vCPUs, summing to 90 s.", "Its runs, timed or not, include those on the perfect crystal, and the semilocal search for the defect's structures."]}}